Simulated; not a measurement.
{"formula": "CaBi6V4O20", "space_group": "P-1", "property": "point defect", "of": {"defect": "Ca vacancy"}, "method": {"name": "HSE06 supercell at one k-point, with the atoms held where r²SCAN left them after a search in PBEsol, and corrected for its size", "program": "VASP 6.6.1, with our DFT code for the band gap and the permittivities, and pydefect 0.10.1 for the correction"}, "notes": ["Charges from +4 to −2 were calculated, in a supercell of 93 atoms whose images lie 10.5 Å apart. There, at one mean-value k-point, away from Γ, VASP relaxed 47 defect structures with PBEsol, and then, with r²SCAN, the best at each charge that the defect held. A relaxation stops, often at its first step in the second functional, once it is predicted to gain under 4 meV more in the first or 8 meV in the second, and that gain is counted. One that runs out of steps may have up to 50 meV left. The size correction (after Kumagai and Oba) uses a static permittivity of 23 to 79 by axis.", "Only the nearest neighbours are listed, so longer bonds may be left out.", "In such a compound of Bi and V, HSE06's gap may be too wide as well as too narrow, and the levels' depths err with it.", "The remaining notes are on the crystal's structure and ground state.", "With spin–orbit coupling a gap in r²SCAN is usually too narrow, so it needn't be nearer the real one than the gap without."], "caution": "Some of these results are doubtful; see the notes after them.", "values": {"host_band_gap_eV": 3.98, "stable_charges": null, "transition_levels": [{"charges": "+4/0", "above_valence_band_eV": null, "below_conduction_band_eV": null}, {"charges": "0/-2", "above_valence_band_eV": null, "below_conduction_band_eV": null}]}, "structure": {"cell": {"a": 7.069, "b": 7.882, "c": 9.441, "alpha": 106.35, "beta": 94.35, "gamma": 112.91}, "sites": [["Ca", "1a", 0, 0, 0], ["Bi", "2i", 0.1975, 0.7113, 0.6714], ["Bi", "2i", 0.3491, 0.1334, 0.5214], ["Bi", "2i", 0.4205, 0.7896, 0.0699], ["V", "2i", 0.0553, 0.2704, 0.7635], ["V", "2i", 0.3363, 0.3845, 0.2543], ["O", "2i", 0.0611, 0.8052, 0.4214], ["O", "2i", 0.0961, 0.2243, 0.2652], ["O", "2i", 0.1181, 0.8355, 0.1341], ["O", "2i", 0.1653, 0.5232, 0.8351], ["O", "2i", 0.2462, 0.1882, 0.7595], ["O", "2i", 0.3366, 0.9094, 0.8939], ["O", "2i", 0.3449, 0.2925, 0.0697], ["O", "2i", 0.3565, 0.6188, 0.3082], ["O", "2i", 0.4488, 0.9651, 0.6286], ["O", "2i", 0.4675, 0.6226, 0.6332]], "relaxed_in": "r²SCAN", "starting_structure": "a calculated one from the Materials Cloud three-dimensional crystals database, as copied in the data set Massive Atomic Diversity"}, "ground_state": {"method": "r²SCAN", "program": "our DFT code", "energy_above_hull_meV_per_atom": 0, "magnetic_order": "none"}, "notes_on_the_results": {"notes": ["VASP then ran HSE06 on six of the defect's structures and on the perfect cell, with the atoms held. Those are the states that were stable in r²SCAN or might become so, and the hybrid hasn't tested any other charge. The valence-band top is the perfect cell's highest level, moved by r²SCAN's step from its k-point to the true top, and the gap of 4.0 eV is HSE06's by our DFT code. These values leave out spin–orbit coupling, which narrows the ground state's gap by 0.16 eV.", "As the Fermi level rises through the gap, the defect's charge seems to go from +4 to 0, then −2. (+4/0) isn't settled, and came out 0.61 eV above the valence-band top and 3.37 eV below the conduction-band bottom. It takes more than one electron at once, but there the charge +3 lies 0.02 eV higher, +2 lies 0.06 eV higher and +1 lies 0.03 eV higher, so near that a negative U isn't shown. (0/−2) isn't settled: at a charge of −1, the search for a trapped hole found only one that has at most a quarter of its orbital on any one atom, and whose depth this method can't give. Such a carrier can still be a small polaron that one atom shares with its neighbours. By r²SCAN or r²SCAN+rVV10, with the self-interaction taken out, most that we examined had over two thirds of their orbital on seven atoms. Whatever that state's energy, the charges 0 and −2 cross 0.75 eV above the valence-band top and 3.23 eV below the conduction-band bottom. The charge of 0 may not be stable at all, since the state at a charge of −1 may lie lower.", "Counting from the valence-band top, the study from r²SCAN's energies, in the same gap, has (+4/+2) at 0.34 eV; (+2/−2) unsettled at 0.64 eV. Not all of that study's levels are settled.", "At a charge of −2, its 6 nearest O (at first 2.36 to 2.49 Å away) move about 0.15 Å outwards. At a charge of 0, one O atom nearby moves 1.4 Å, and then has 1 O at 1.49 Å, while 2 other O atoms move 0.7 to 1.1 Å. At a charge of +4, one O atom nearby moves 2.1 Å towards the site, and then has 2 O at 1.45 Å, while one other O atom moves 1.9 Å, and 5 atoms have between them formed 3 O–O bonds of 1.45 Å.", "At a charge of +4, HSE06 leaves a force of 1.2 eV/Å, net of any in the perfect cell, on an atom, so that state might gain up to some tenths of an eV by relaxing.", "At a charge of +2 at least one starting structure didn't settle, or rearranged the whole cell, and is left out. At a charge of 0 or above, the vacancy's holes can bond the anions around it in many ways. So further starting structures brought those anions together, or moved one towards the empty site. The most promising new structures, if any, were also relaxed in r²SCAN, and count where it finds them clearly lower. A still lower one isn't ruled out.", "The study in r²SCAN has these doubts, which the hybrid hasn't tested. With the Fermi level at the valence-band top, Bi on Ca's site and a distant vacancy of Bi together cost 1.5 eV less, so there this vacancy may turn into such a pair.", "The remaining notes are on the crystal's structure and ground state.", "The ground state's band edges weren't searched for again with spin–orbit coupling, so its gap with that may be too wide.", "Without spin–orbit coupling, a wide gap in r²SCAN of an oxide of Bi is typically within about 10% of the measured edge of absorption."], "on_the_method": {"known_error": "This sort of defect wasn't checked systematically, but donors' levels deeper than 0.1 eV were 0.3 eV from measured ones on average, and anion vacancies' 0.5 eV."}}, "run_times": {"this_property": ["Our DFT code, r²SCAN single point (31 atoms, 24 k-points): 11 s on 16 vCPUs (AMD EPYC).", "Our DFT code, HSE06 single point with band energies (31 atoms, 18 k-points, bands at 4 k-points): 3.7 min on 16 vCPUs (AMD EPYC).", "Our DFT code, r²SCAN single point with band energies (31 atoms, 48 k-points, bands at 4 k-points): 14 s on 16 vCPUs (AMD EPYC).", "Our DFT code, r²SCAN DFPT Γ-point phonons, permittivity and Born charges with their ground state (31 atoms, 24 k-points, further k-points of its own for the field's response): 2.0 min on 16 vCPUs (AMD EPYC).", "Our DFT code, r²SCAN DFPT Γ-point phonons with their ground state (31 atoms, 100 k-points): 6.3 min on 16 vCPUs (AMD EPYC).", "pydefect, finite-size charge corrections, 58 runs: 2 to 10 s each on 4 vCPUs, summing to 3.1 min.", "Its runs, timed or not, include those on the perfect crystal, and the semilocal search for the defect's structures."]}}